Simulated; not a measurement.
{"material": "amorphous Y₀.₈Ti₀.₂O₁.₆ on 4H-SiC", "family": "amorphous insulators on GaN and silicon carbide", "design": {"channel": "4H-SiC", "host": "Y", "guest": "Ti", "share": 0.2, "nitrogen": 0}, "what": "one cell of amorphous Y₀.₈Ti₀.₂O₁.₆", "formula": "Ti8Y32O64", "method": "Quenched from the melt with the learned potential PET-MAD, which also gave the vibrations, and relaxed with its cell in r²SCAN (our DFT code). The gap with vibrations is from one snapshot, so its difference from the gap at rest is noisy. A gap is at Γ. It passes over one filled level for every 20 anions, and up to as many empty ones that are spread over fewer than ten atoms. The optical permittivity is from r²SCAN in VASP.", "check_against_measurements": {"summary": "Barriers for holes were compared with 18 photoemission values from three groups, mostly of simple oxides on GaN. A change of insulator within one group's values was 0.63 eV off, against 1.03 eV for predicting no change, but among the metal oxides alone it was hardly better than predicting no change. Barriers for electrons failed the same check (1.6 eV off, no better than no change), and oxynitrides, the interface's own dipole and the other properties are unchecked.", "properties": {"barrier for holes": {"bar": "missed, with an error in a change of 0.63 eV, where 0.5 was allowed and predicting no change gives 1.03", "least_change_taken_as_resolved": "0.65 eV"}}, "failed": {"barrier for electrons": "an error in a change of 1.63 eV, against a bar of 0.50 and 1.60 for predicting no change"}}, "known_limit": "Against 12 measured cases on GaN and SiC, ten of this method's conduction edges were within about 0.8 eV, as often high as low. MgO's was about 3 eV too low, and that of an oxide of Al and Ti 1.5 eV too high. So a change in the barrier for electrons between insulators was no better than predicting none.", "caveats": ["By our own rule, a cell is partly crystallised if its cations' strongest Bragg peak is over half a perfect crystal's. Glassy ones have 0.15 to 0.4 of it, and some lie between.", "The hybrid's gaps of these glasses can miss those of real films by about 2 eV either way. Silica's is 9.9 eV against a measured 8.9 (Afanas'ev and Stesmans, 2000), and MgO's barriers on GaN are 2.3 eV for holes and 0.1 for electrons, against a measured 1.2 and 2.8 (Supardan and colleagues, 2019)."], "quench_ps": 14.1, "partly_crystallised": false, "density_g_cm3": 4.813, "optical_permittivity_zz": 4.059, "gap_ev": {"r2scan": 3.904, "hse06": 5.16, "dielectric_dependent_pbe0": 5.896, "dielectric_dependent_pbe0_with_vibrations": 5.469}, "cations": {"Ti": {"anions_around": 5.0, "median_bond_angstrom": 1.882}, "Y": {"anions_around": 6.75, "median_bond_angstrom": 2.307}}, "largest_force_left_ev_angstrom": 0.032, "structure_from_learned_potential": {"lattice_angstrom": [[11.354, 0.0, 0.0], [0.0, 11.354, 0.0], [0.0, 0.0, 11.354]], "sites_fractional": [["O", 0.6929, 0.8689, 0.597], ["Y", 0.1542, 0.5329, 0.3374], ["Y", 0.4022, 0.786, 0.2296], ["O", 0.1, 0.2154, 0.8836], ["Ti", 0.6181, 0.901, 0.4533], ["O", 0.4663, 0.0276, 0.7851], ["O", 0.1141, 0.5575, 0.9375], ["Ti", 0.6051, 0.9766, 0.1192], ["O", 0.9715, 0.4532, 0.341], ["O", 0.4861, 0.3906, 0.5823], ["Y", 0.1235, 0.8204, 0.1141], ["O", 0.2454, 0.9989, 0.4478], ["O", 0.8394, 0.3676, 0.1016], ["O", 0.0952, 0.6119, 0.1764], ["Y", 0.7874, 0.1836, 0.0642], ["Y", 0.4469, 0.4576, 0.7829], ["O", 0.2852, 0.4901, 0.4751], ["O", 0.6094, 0.4183, 0.2177], ["Y", 0.3483, 0.975, 0.6244], ["O", 0.6777, 0.2975, 0.9402], ["O", 0.541, 0.9753, 0.2786], ["Y", 0.8264, 0.1332, 0.5544], ["O", 0.7455, 0.5001, 0.4492], ["Y", 0.4765, 0.7005, 0.9681], ["O", 0.8688, 0.8235, 0.815], ["O", 0.796, 0.5772, 0.193], ["O", 0.1137, 0.7694, 0.8011], ["O", 0.7703, 0.1878, 0.2574], ["O", 0.1173, 0.3711, 0.0523], ["O", 0.0911, 0.5604, 0.6572], ["Y", 0.7899, 0.3043, 0.7727], ["Y", 0.1371, 0.8362, 0.4475], ["Y", 0.3954, 0.6487, 0.507], ["O", 0.9738, 0.112, 0.4292], ["O", 0.8145, 0.5992, 0.9363], ["O", 0.0141, 0.8916, 0.5897], ["O", 0.772, 0.7723, 0.383], ["Y", 0.9362, 0.4774, 0.5373], ["O", 0.9493, 0.4146, 0.8498], ["Y", 0.6948, 0.6382, 0.7714], ["Y", 0.6462, 0.6341, 0.31], ["O", 0.5168, 0.5346, 0.4082], ["O", 0.3119, 0.1709, 0.5964], ["O", 0.0127, 0.6734, 0.4428], ["O", 0.6853, 0.029, 0.9573], ["Y", 0.6773, 0.474, 0.0446], ["Ti", 0.6289, 0.1414, 0.3305], ["O", 0.5639, 0.6212, 0.6227], ["Y", 0.7928, 0.802, 0.9918], ["Y", 0.3506, 0.0624, 0.2996], ["Ti", 0.6152, 0.4833, 0.5556], ["O", 0.8714, 0.3094, 0.6004], ["Y", 0.1373, 0.1636, 0.0769], ["Y", 0.867, 0.7801, 0.5571], ["O", 0.4734, 0.2084, 0.3448], ["Y", 0.5132, 0.2035, 0.599], ["O", 0.6684, 0.159, 0.7032], ["O", 0.2767, 0.7919, 0.5971], ["Y", 0.7976, 0.3816, 0.295], ["Y", 0.9576, 0.5191, 0.0694], ["O", 0.6812, 0.4432, 0.7021], ["O", 0.5474, 0.674, 0.1477], ["O", 0.3545, 0.5152, 0.9578], ["O", 0.0267, 0.871, 0.2826], ["Y", 0.6901, 0.97, 0.7716], ["Y", 0.0261, 0.9527, 0.7818], ["O", 0.331, 0.139, 0.9774], ["O", 0.8569, 0.62, 0.659], ["Ti", 0.2034, 0.4572, 0.6195], ["O", 0.4512, 0.2732, 0.7911], ["O", 0.6314, 0.7878, 0.8735], ["Y", 0.5288, 0.1629, 0.9231], ["Ti", 0.0992, 0.3777, 0.8887], ["Y", 0.9785, 0.635, 0.8118], ["Ti", 0.2501, 0.7183, 0.7397], ["Y", 0.8974, 0.0192, 0.2777], ["Y", 0.4412, 0.3962, 0.3054], ["O", 0.7304, 0.0172, 0.404], ["O", 0.3244, 0.5787, 0.6882], ["O", 0.7523, 0.9189, 0.1535], ["O", 0.2087, 0.1885, 0.2726], ["Y", 0.2726, 0.191, 0.7883], ["O", 0.5205, 0.7759, 0.4014], ["O", 0.1269, 0.9621, 0.9852], ["Y", 0.1475, 0.1802, 0.4565], ["O", 0.6665, 0.2333, 0.458], ["O", 0.8736, 0.0668, 0.7355], ["O", 0.9483, 0.7451, 0.0765], ["O", 0.3583, 0.7842, 0.8316], ["Ti", 0.242, 0.5475, 0.0616], ["O", 0.9584, 0.1096, 0.1195], ["O", 0.2707, 0.7116, 0.3577], ["O", 0.1088, 0.3584, 0.5349], ["O", 0.2174, 0.0049, 0.7623], ["Y", 0.3156, 0.9513, 0.938], ["O", 0.5898, 0.138, 0.1303], ["O", 0.2256, 0.3819, 0.7694], ["Y", 0.9207, 0.7021, 0.2754], ["O", 0.2812, 0.9299, 0.1812], ["O", 0.5737, 0.5493, 0.8959], ["O", 0.5128, 0.008, 0.5141], ["O", 0.2923, 0.7088, 0.0748], ["O", 0.4833, 0.8949, 0.0495], ["O", 0.296, 0.4781, 0.2041]]}, "structure_after_r2scan": {"lattice_angstrom": [[11.533, -0.195, -0.093], [-0.195, 11.567, 0.108], [-0.093, 0.108, 11.002]], "sites_fractional": [["O", 0.6653, 0.8471, 0.6106], ["Y", 0.1583, 0.5243, 0.3428], ["Y", 0.41, 0.7992, 0.2287], ["O", 0.1028, 0.2056, 0.8781], ["Ti", 0.6078, 0.9079, 0.4656], ["O", 0.4809, 0.0453, 0.7725], ["O", 0.117, 0.5317, 0.9489], ["Ti", 0.6144, 0.9751, 0.1065], ["O", 0.9499, 0.4785, 0.3142], ["O", 0.4969, 0.3737, 0.5276], ["Y", 0.1279, 0.812, 0.1142], ["O", 0.2456, 0.0003, 0.4426], ["O", 0.8245, 0.3723, 0.1211], ["O", 0.1141, 0.6073, 0.1735], ["Y", 0.7906, 0.1929, 0.0689], ["Y", 0.441, 0.4724, 0.7849], ["O", 0.2917, 0.4978, 0.4857], ["O", 0.6108, 0.4234, 0.2284], ["Y", 0.3445, 0.9813, 0.6248], ["O", 0.678, 0.3057, 0.9409], ["O", 0.54, 0.9793, 0.2749], ["Y", 0.8236, 0.1409, 0.549], ["O", 0.7373, 0.5106, 0.4475], ["Y", 0.4806, 0.708, 0.9652], ["O", 0.8844, 0.8019, 0.8248], ["O", 0.7822, 0.6132, 0.1693], ["O", 0.1272, 0.7621, 0.8268], ["O", 0.776, 0.1774, 0.2663], ["O", 0.078, 0.3392, 0.0621], ["O", 0.0755, 0.5447, 0.6683], ["Y", 0.7793, 0.3289, 0.7667], ["Y", 0.1434, 0.8289, 0.4465], ["Y", 0.3923, 0.6597, 0.5081], ["O", 0.9754, 0.0992, 0.4353], ["O", 0.8131, 0.5807, 0.9257], ["O", 0.0399, 0.8679, 0.6035], ["O", 0.8015, 0.7704, 0.3941], ["Y", 0.932, 0.4997, 0.5311], ["O", 0.9431, 0.3982, 0.8561], ["Y", 0.6925, 0.6449, 0.7628], ["Y", 0.6538, 0.6534, 0.3097], ["O", 0.5148, 0.5578, 0.403], ["O", 0.3122, 0.173, 0.5923], ["O", 0.047, 0.653, 0.4384], ["O", 0.6835, 0.0435, 0.9574], ["Y", 0.6776, 0.4761, 0.0457], ["Ti", 0.621, 0.133, 0.3199], ["O", 0.5371, 0.6077, 0.6368], ["Y", 0.7961, 0.765, 0.0102], ["Y", 0.3467, 0.0686, 0.2903], ["Ti", 0.6029, 0.4903, 0.5427], ["O", 0.8683, 0.3231, 0.5882], ["Y", 0.1206, 0.1475, 0.0773], ["Y", 0.8612, 0.8174, 0.5868], ["O", 0.4769, 0.2074, 0.3266], ["Y", 0.5211, 0.2021, 0.6033], ["O", 0.6875, 0.1667, 0.7073], ["O", 0.2824, 0.7984, 0.5962], ["Y", 0.7785, 0.369, 0.3152], ["Y", 0.9632, 0.5009, 0.0896], ["O", 0.6661, 0.4503, 0.6953], ["O", 0.5437, 0.6899, 0.1506], ["O", 0.3573, 0.5338, 0.9532], ["O", 0.0288, 0.8631, 0.2796], ["Y", 0.6739, 0.9697, 0.7731], ["Y", 0.0337, 0.9366, 0.792], ["O", 0.3417, 0.1394, 0.9758], ["O", 0.8563, 0.6324, 0.6543], ["Ti", 0.1925, 0.4594, 0.6227], ["O", 0.4551, 0.287, 0.7835], ["O", 0.6437, 0.7908, 0.8785], ["Y", 0.5323, 0.1732, 0.9222], ["Ti", 0.0883, 0.3653, 0.8968], ["Y", 0.9795, 0.6316, 0.8209], ["Ti", 0.2564, 0.7289, 0.7465], ["Y", 0.8903, 0.0006, 0.2834], ["Y", 0.4445, 0.3998, 0.32], ["O", 0.73, 0.0069, 0.4154], ["O", 0.3079, 0.588, 0.6972], ["O", 0.7474, 0.9028, 0.1516], ["O", 0.2031, 0.1831, 0.2681], ["Y", 0.2754, 0.1957, 0.7885], ["O", 0.5252, 0.783, 0.4021], ["O", 0.1207, 0.9606, 0.9872], ["Y", 0.147, 0.1767, 0.4543], ["O", 0.667, 0.2258, 0.4522], ["O", 0.8558, 0.0002, 0.6882], ["O", 0.965, 0.7252, 0.0679], ["O", 0.3699, 0.8036, 0.8271], ["Ti", 0.2489, 0.5612, 0.0664], ["O", 0.9458, 0.0961, 0.1201], ["O", 0.2782, 0.7208, 0.3515], ["O", 0.1088, 0.3725, 0.5071], ["O", 0.2225, 0.0072, 0.7685], ["Y", 0.3141, 0.9549, 0.9495], ["O", 0.6019, 0.1383, 0.1325], ["O", 0.2214, 0.3783, 0.7676], ["Y", 0.9308, 0.6897, 0.2831], ["O", 0.2865, 0.9368, 0.1664], ["O", 0.5735, 0.5579, 0.8973], ["O", 0.5109, 0.0167, 0.5173], ["O", 0.2986, 0.7192, 0.0703], ["O", 0.4873, 0.9012, 0.0418], ["O", 0.3005, 0.4776, 0.2041]]}, "run_times": ["r²SCAN and HSE06 on the channel's crystal in our DFT code (8 atoms): 8 s on 16 vCPUs (Intel Xeon).", "melt, quench and vibrations of the glass with PET-MAD, 6 runs (104 atoms): 2,164 to 2,673 s each on 4 vCPUs (AMD EPYC).", "r²SCAN relaxation of the glass in our DFT code, 6 runs (104 atoms): 203 to 1,506 s each on 16 vCPUs (AMD EPYC, Intel Xeon).", "levels of the glass in our DFT code, once with HSE06 and twice with dielectric-dependent PBE0, 6 runs (104 atoms): 273 to 730 s each on 16 vCPUs (AMD EPYC, Intel Xeon).", "melt and quench of the insulator on the channel with PET-MAD, 10 runs (271 atoms): 1,185 to 1,852 s each on 16 vCPUs (AMD EPYC).", "r²SCAN relaxation of the stack in our DFT code, 10 runs (367 atoms): 269 to 738 s each on 16 vCPUs (Intel Xeon)."]}